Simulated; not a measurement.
{"formula": "Ti4W2In3C3", "space_group": "C2/c", "property": "electric field gradients and quadrupole couplings", "method": {"name": "r²SCAN", "program": "dft", "known_error": "In our tests on 74 crystals, 83 quadrupole couplings of various elements lay typically 10% from the measured ones, and within 25% four times in five, though small ones can be far off."}, "notes": ["The gradients are for atoms at rest. Vzz is the tensor's principal value of largest size. A coupling is the size of eQVzz/h, for the isotope's tabulated quadrupole moment Q (Stone, IAEA, INDC(NDS)-0833, 2021). A site's number counts its element's sites in the structure's order.", "Spin–orbit coupling is left out, which can move the gradients at and beside W and In. In our tests it moved some heavy elements' by next to nothing, and Bi's in Bi₂Se₃ by over half.", "We haven't compared a gradient at W with measurement, so the known error doesn't cover it."], "caution": "Some of these results are doubtful; see the notes after them.", "values": {"sites": {"Ti1": {"Vzz_1e21_V_per_m2": 1.74, "asymmetry": 0.65, "isotope": "49Ti", "quadrupole_coupling_size_MHz": 10.4, "highest_NQR_line_MHz": 2.13}, "Ti2": {"Vzz_1e21_V_per_m2": 1.73, "asymmetry": 0.52, "isotope": "49Ti", "quadrupole_coupling_size_MHz": 10.3, "highest_NQR_line_MHz": 2.16}, "W": {"Vzz_1e21_V_per_m2": 8.84, "asymmetry": 0.36}, "In1": {"Vzz_1e21_V_per_m2": -20.6, "asymmetry": 0.16, "Vzz_axis": "at 37° to its shortest bond (to Ti)", "isotope": "115In", "quadrupole_coupling_size_MHz": 385, "highest_NQR_line_MHz": 64.1}, "In2": {"Vzz_1e21_V_per_m2": -20.7, "asymmetry": 0.14, "Vzz_axis": "at 37° to its shortest bond (to Ti)", "isotope": "115In", "quadrupole_coupling_size_MHz": 386, "highest_NQR_line_MHz": 64.2}, "C1": {"Vzz_1e21_V_per_m2": -0.78, "asymmetry": 0.65}, "C2": {"Vzz_1e21_V_per_m2": 0.26, "asymmetry": 0.68}}}, "structure": {"cell": {"a": 9.287, "b": 5.375, "c": 14.423, "beta": 102.39}, "sites": [["Ti", "8f", 0.1104, 0.0788, 0.0829], ["Ti", "8f", 0.2203, 0.087, 0.4171], ["W", "8f", 0.0612, 0.4133, 0.9227], ["In", "4e", 0, 0.908, 0.25], ["In", "8f", 0.1624, 0.4208, 0.249], ["C", "4c", 0.25, 0.25, 0], ["C", "8f", 0.0835, 0.2497, 0.5]], "relaxed_in": "r²SCAN", "starting_structure": "a calculated one from the Open Quantum Materials Database"}, "ground_state": {"method": "r²SCAN", "program": "dft", "energy_above_hull_meV_per_atom": 60, "magnetic_order": "none"}, "notes_on_the_results": {"notes": ["By Löwdin's projections, In1's p orbital along the axis of Vzz holds 1.04 electrons, and the two across it 0.68 each on average; In2's p orbital along the axis of Vzz holds 1.04 electrons, and the two across it 0.67 each on average. These counts move charge from anions to cations, so they compare only between sites with like neighbours, and to about 0.03 electron. In our tests such counts followed large changes of a gradient, but not always those of about 10%.", "At Ti1, Ti2, W, C1 and C2, a coarser mesh of k-points may change the gradient by up to a quarter, or by 0.04 × 10²¹ V/m² where it is small."]}, "run_times": {"this_property": ["r²SCAN single point with electric field gradients, 2 runs (24 atoms): 24 s (243 k-points) and 58 s (576 k-points) on 16 vCPUs (Intel Xeon).", "r²SCAN single point (24 atoms, 243 k-points): 52 s on 16 vCPUs (Intel Xeon).", "Together these used 36 vCPU-minutes."]}}